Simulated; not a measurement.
{"formula": "Cs2HgOH", "space_group": "P2_1/m", "property": "band gap", "method": {"name": "HSE06, without phonons or spin–orbit coupling, but for the values that name the coupling", "program": "dft", "known_error": "In our tests HSE06 closed several narrow gaps, of up to 0.3 eV, and an optical one of 0.75 eV. A zero can also be false where the real crystal has a lower symmetry."}, "notes": ["The calculation keeps the crystal's symmetry, so it could miss a gap that needs orbitals or charges to order, or atoms to pair."], "values": {"band_gap_eV": 0.0, "band_gap_with_spin_orbit_eV": 0.0}, "structure": {"cell": {"a": 7.643, "b": 4.191, "c": 10.645, "beta": 109.69}, "sites": [["Cs", "2e", 0.1815, 0.25, 0.3641], ["Cs", "2e", 0.2152, 0.25, 0.9706], ["Hg", "2e", 0.6508, 0.25, 0.3048], ["O", "2e", 0.8275, 0.25, 0.8407], ["H", "2e", 0.6932, 0.25, 0.7992]], "relaxed_in": "r²SCAN+rVV10", "starting_structure": "a calculated one from the Alexandria database"}, "ground_state": {"method": "r²SCAN+rVV10", "program": "dft", "energy_above_hull_meV_per_atom": 84, "band_gap_eV": 0.0, "band_gap_with_spin_orbit_eV": 0.0, "magnetic_order": "none"}, "notes_on_the_results": {"notes": ["When HSE06 is made self-consistent with spin–orbit coupling, there is still no gap."]}, "run_times": {"this_property": ["HSE06 single point with band energies (10 atoms, 48 k-points, bands at 8 k-points): 38 s on 16 vCPUs (Intel Xeon).", "r²SCAN+SOC single point with band energies (10 atoms, 96 k-points, with a search for the band edges over many further k-points): 26 s on 16 vCPUs (Intel Xeon).", "HSE06+SOC single point with band energies (10 atoms, 48 k-points, bands at 2 k-points): 2.7 min on 32 vCPUs (Intel Xeon).", "r²SCAN single point (10 atoms, 36 k-points): 9 s on 4 vCPUs (Intel Xeon).", "r²SCAN single point (10 atoms, 280 k-points): 17 s on 16 vCPUs (Intel Xeon).", "r²SCAN single point with band energies (10 atoms, 140 k-points, bands at 234 k-points): 12 s on 16 vCPUs (Intel Xeon).", "Together these used 1.9 vCPU-hours."]}}